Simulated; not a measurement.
{"formula": "C8H12Br4CuN6", "space_group": "P2_1/c", "property": "band gap", "method": {"name": "HSE06, without phonons or spin–orbit coupling", "program": "dft", "known_error": "In our tests on 44 magnetic insulators of 3d metals, HSE06 missed the measured gap, mostly an edge of absorption, by 0.7 eV on average, and was usually too wide."}, "notes": ["Whether the gap is direct is judged in the zone of the magnetic cell, which is twice as large as the crystal's primitive cell and folds its bands.", "The remaining notes are on the crystal's structure and ground state.", "r²SCAN binds monovalent Cu in halides too weakly against divalent Cu and the metal, by 0.3 to 0.5 eV for each Cu atom in our tests against measurement. So it makes the real CuCl, CuBr and CuI unstable, and halides with less Cu too stable.", "r²SCAN+rVV10 can choose the wrong magnetic order, or give one to a crystal that really has none."], "values": {"band_gap_eV": 2.3, "gap_type": "indirect", "least_direct_gap_eV": 2.34, "sizes_of_the_largest_moments_within_atomic_spheres_μB": {"Cu": 0.58}}, "structure": {"cell": {"a": 7.215, "b": 13.764, "c": 7.303, "beta": 100.84}, "sites": [["Cu", "2a", 0, 0, 0], ["C", "4e", 0.1289, 0.2425, 0.532], ["C", "4e", 0.3693, 0.1626, 0.9698], ["C", "4e", 0.3938, 0.1671, 0.4452], ["C", "4e", 0.4747, 0.2437, 0.9352], ["N", "4e", 0.0343, 0.7338, 0.9128], ["N", "4e", 0.2004, 0.1687, 0.0151], ["N", "4e", 0.2225, 0.1612, 0.4927], ["H", "4e", 0.095, 0.7041, 0.376], ["H", "4e", 0.0899, 0.6683, 0.8857], ["H", "4e", 0.1611, 0.0943, 0.4964], ["H", "4e", 0.3888, 0.7358, 0.6034], ["H", "4e", 0.4236, 0.0897, 0.9585], ["H", "4e", 0.4557, 0.0989, 0.4143], ["Br", "4e", 0.1757, 0.5511, 0.2527], ["Br", "4e", 0.2586, 0.5572, 0.7374]], "relaxed_in": "r²SCAN+rVV10", "starting_structure": "a measured one from the Crystallography Open Database"}, "ground_state": {"method": "r²SCAN+rVV10", "program": "dft", "energy_above_hull_meV_per_atom": 168, "band_gap_eV": 1.03, "magnetic_order": "antiferromagnetic"}, "run_times": {"this_property": ["HSE06 single point with band energies (124 atoms, 4 k-points, bands at 2 k-points, spin-polarised): 3.0 min on 32 vCPUs (Intel Xeon)."]}}